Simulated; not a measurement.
{"formula": "ZnSnP2", "space_group": "I-42d", "property": "point defect", "of": {"defect": "P on Sn's site"}, "method": {"name": "HSE06 supercell at one k-point, with the atoms held where r²SCAN left them after a search in PBEsol, and corrected for its size", "program": "VASP 6.6.1, with our DFT code for the band gap and the permittivities, and pydefect 0.10.1 for the correction", "known_error": "This sort of defect wasn't checked systematically, but donors' levels deeper than 0.1 eV were 0.3 eV from measured ones on average, and anion vacancies' 0.5 eV."}, "notes": ["Charges from +1 to −1 were calculated, in a supercell of 48 atoms whose images lie 10.6 Å apart. There, at one mean-value k-point, away from Γ, VASP relaxed eight defect structures with PBEsol, and then, with r²SCAN, the best at each charge that the defect held. A relaxation stops, often at its first step in the second functional, once it is predicted to gain under 4 meV more in the first or 8 meV in the second, and that gain is counted. One that runs out of steps may have up to 50 meV left. The size correction (after Kumagai and Oba) uses a static permittivity of 12.7 to 13.0 by axis.", "Only the nearest neighbours are listed, so longer bonds may be left out.", "The remaining notes are on the crystal's structure and ground state.", "The gap in r²SCAN is typically 20 to 30% too narrow, by our tests."], "values": {"host_band_gap_eV": 1.67, "stable_charges": [1, 0], "transition_levels": [{"charges": "+1/0", "above_valence_band_eV": 1.44, "below_conduction_band_eV": 0.24}]}, "structure": {"cell": {"a": 5.65, "c": 11.325}, "sites": [["Zn", "4a", 0, 0, 0], ["Sn", "4b", 0, 0, 0.5], ["P", "8d", 0.2283, 0.25, 0.125]], "relaxed_in": "r²SCAN", "starting_structure": "a calculated one from the Materials Project"}, "ground_state": {"method": "r²SCAN", "program": "our DFT code", "energy_above_hull_meV_per_atom": 0, "magnetic_order": "none"}, "notes_on_the_results": {"notes": ["VASP then ran HSE06 on three of the defect's structures and on the perfect cell, with the atoms held. Those are the states that were stable in r²SCAN or might become so, and the hybrid hasn't tested any other charge. The valence-band top is the perfect cell's highest level, moved by r²SCAN's step from its k-point to the true top, and the gap of 1.7 eV is HSE06's by our DFT code. These values leave out spin–orbit coupling, which narrows the ground state's gap by 0.02 eV.", "As the Fermi level rises through the gap, the defect's charge goes from +1 to 0. (+1/0) lies 1.44 eV above the valence-band top and 0.24 eV below the conduction-band bottom. No negative state was found to be stable in the gap (though the crossing (0/−1) lies only 0.01 eV inside the conduction band).", "Counting from the valence-band top, the study from r²SCAN's energies, in the same gap, has (+1/0) at 1.26 eV; (0/−1) at 1.54 eV.", "At a charge of +1, it has 4 P at 2.25 Å, where Sn had 4 P at 2.52 Å. At a charge of 0, with one unpaired electron and 65% of the atoms' spin on four P, it has 4 P at 2.28 to 2.36 Å, where Sn had 4 P at 2.52 Å."]}, "run_times": {"this_property": ["Our DFT code, r²SCAN single point (8 atoms, 75 k-points): 4 s on 4 vCPUs (AMD EPYC 9R45).", "Our DFT code, HSE06 single point with band energies (8 atoms, 75 k-points, bands at 2 k-points): 29 s on 16 vCPUs (AMD EPYC).", "Our DFT code, r²SCAN single point with band energies (8 atoms, 5×5×5 k-mesh, bands at 4 k-points): 10 s on 4 vCPUs (AMD EPYC).", "Our DFT code, r²SCAN DFPT Γ-point phonons, permittivity and Born charges with their ground state (8 atoms, 147 k-points, 8×8×8 k-mesh for the density and further k-points of its own for the field's response): 30 s on 16 vCPUs (AMD EPYC).", "pydefect, finite-size charge corrections, 9 runs: 2 to 3 s each on 4 vCPUs (AMD EPYC), summing to 21 s.", "Its runs, timed or not, include those on the perfect crystal, and the semilocal search for the defect's structures."]}}